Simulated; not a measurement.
{"formula": "Mg3PtAu", "space_group": "Fmmm", "property": "electric field gradients and quadrupole couplings", "method": {"name": "r²SCAN", "program": "dft", "known_error": "These runs use's own PAW data, which differ from the ground state's."}, "notes": ["The gradients are for atoms at rest. Vzz is the tensor's principal value of largest size. A coupling is the size of eQVzz/h, for the isotope's tabulated quadrupole moment Q (Stone, IAEA, INDC(NDS)-0833, 2021). A site's number counts its element's sites in the structure's order.", "Spin–orbit coupling is left out, which can move the gradients at and beside Pt and Au. In our tests it moved some heavy elements' by next to nothing, and Bi's in Bi₂Se₃ by over half.", "We haven't compared a gradient at Pt with measurement, so the known error doesn't cover it."], "caution": "Some of these results are doubtful; see the notes after them.", "values": {"sites": {"Mg1": {"Vzz_1e21_V_per_m2": -2.18, "asymmetry": 0.53, "isotope": "25Mg", "quadrupole_coupling_size_MHz": 10.5, "highest_NQR_line_MHz": 3.0}, "Mg2": {"Vzz_1e21_V_per_m2": 2.23, "asymmetry": 0.77, "isotope": "25Mg", "quadrupole_coupling_size_MHz": 10.7, "highest_NQR_line_MHz": 2.95}, "Pt": {"Vzz_1e21_V_per_m2": -34.0, "asymmetry": 0.31}, "Au": {"Vzz_1e21_V_per_m2": -22.6, "asymmetry": 0.23, "Vzz_axis": "along a (towards a neighbouring Au)", "isotope": "197Au", "quadrupole_coupling_size_MHz": 299, "highest_NQR_line_MHz": 151}}}, "structure": {"cell": {"a": 5.741, "b": 8.632, "c": 14.903}, "sites": [["Mg", "8i", 0, 0, 0.1937], ["Mg", "16m", 0, 0.1919, 0.3977], ["Pt", "8f", 0.25, 0.25, 0.25], ["Au", "8g", 0.2307, 0, 0]], "relaxed_in": "r²SCAN", "starting_structure": "a calculated one from the Alexandria database"}, "ground_state": {"method": "r²SCAN", "program": "dft", "energy_above_hull_meV_per_atom": 37, "magnetic_order": "none"}, "notes_on_the_results": {"notes": ["By Löwdin's projections in the DFT code, Au's d orbitals hold 9.81 electrons, and dxy + dx²−y² − (dxz + dyz)/2 − dz² is +0.04, with z along the axis of Vzz. These counts move charge from anions to cations, so they compare only between sites with like neighbours, and to about 0.03 electron. A positive imbalance makes Vzz more positive, but uneven p orbitals, which aren't counted, often outweigh it.", "The gradient at Pt is what is left of large parts that cancel.", "The gradient at Au is less sure than the known error says. Those of linear gold(I) were 11 to 38% too small, and those of square-planar gold(III) up to 1.9 mm/s off, most of all where the measured one is near zero.", "At Mg1, Mg2 and Pt, a coarser mesh of k-points may change the gradient by up to a quarter, or by 0.04 × 10²¹ V/m² where it is small."]}, "run_times": {"this_property": ["r²SCAN single point with electric field gradients (10 atoms, 2,160 k-points): 2.2 min on 4 vCPUs (Intel Xeon).", "r²SCAN single point with electric field gradients on a coarser k-mesh as a check (10 atoms, 1,152 k-points): 1.8 min on 4 vCPUs (Intel Xeon).", "r²SCAN single point (10 atoms, 480 k-points): 36 s on 4 vCPUs (AMD EPYC).", "Together these used 18 vCPU-minutes."]}}